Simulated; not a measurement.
{"what": "The least recoil energy that knocks P off a surface, as in sputtering and in the ion step of plasma atomic layer etching", "surface": "bare GaP(110)", "kick": "It's given to the P atom, along the outward normal.", "series": "Other records change the material, its ending, the modifier, its coverage, the kicked atoms or the angle.", "method": "Born–Oppenheimer molecular dynamics in plane-wave PAW DFT, with r²SCAN in VASP, a cutoff of 400 eV and no dipole correction. It has a shifted 2×2 mesh, Gaussian smearing of 0.08 eV, whose free energy it follows, and the PAW files Ga_d and P.", "search": "The kicked atoms are given one common velocity, and the rest start still, at 0 K. Velocity Verlet moves them on VASP's forces, with no thermostat and a time step that keeps each move under about 0.1 Å. As bonds stretch, the electrons are solved again from spin-polarised starts, and a lower state is taken. A trial near the threshold then goes back to about where that state became the lower. The energy that it still gains is added to the outward motion of the kicked atoms and their ligands. A trial ends once the leading atom has turned back, or has come clear, with whatever it carries, by 2.5 Å more than the covalent radii's sum and at least 4 Å, or by 0.8 Å less once it's over the whole slab and pulled by under 0.2 eV/Å. One that does neither in 1.6 ps or 700 steps, or that nears the slab's next image, counts as not leaving. One that is clear counts as leaving if it has energy to spare. That is its kinetic energy along the normal, less the binding that remains and the numerical drift of the total energy, of which a hot molecule, or one with atoms that weren't kicked, is charged only its rise's share. The binding comes from the slab and the fragment calculated apart, each neutral and as it stands. Kicks are tried until one that takes it off and one that doesn't lie within 6%. That assumes that a stronger kick never does less, which can fail where the atom runs into others or can take them with it. Where that seemed likely, a weaker kick was tried too.", "limits": "This is one site and one direction, and counts only the first flight. What leaves is taken to be neutral, and the electrons stay in their lowest state that was found. Their total spin is free to change, which a real flight may be too quick for, and would then cost more. There are no vibrations, which would spread the threshold, and no spin–orbit coupling, which would lower it for a heavy open-shell atom. It isn't the ion energy at which sputtering begins, since an ion passes on only part of its energy, and that has to be turned outwards.", "check_against_measurements": "Three thresholds in r²SCAN were checked against electron-beam damage. A threshold's largest part is the energy to free an atom, which was checked by 24 elements' cohesive energies, without zero-point or spin–orbit terms. In r²SCAN those are a mean of 0.36 eV (6%) off, and the differences between elements 0.51 eV (25%), of which 94% have the right sign. The three thresholds meet the marks that were set beforehand, and those differences miss theirs, of 20%. Neither check has a surface of this sort, so it's unchecked.", "slab": "Ga₃₀P₃₀, over 125 Å². The slab was cut from the bulk crystal, with 5 atomic layers and a bare, relaxed back. The lowest 2 are held. Its lattice is r²SCAN+rVV10's, from our DFT code. Its free atoms were relaxed in r²SCAN in VASP, to a largest force of 0.03 eV/Å.", "threshold_in_r²SCAN": {"eV": 11.1, "between_eV": [10.96, 11.29], "found": "as the middle of those two kicks, to within 1.5%", "the_P_leaves_just_above_it_as": "P", "ratio_to_the_frozen_removal_energy": 1.54, "note": "After a kick of 10.96 eV, P turns back, with any bonds to the slab stretched far or broken. It then still has 0.9 eV of sideways motion, and wasn't followed further, so it might bounce off, and a kick under this threshold remove it in the end."}, "the_kicked_atoms": {"about": "In r²SCAN, before the kick. Bonds are judged by distance, up to 1.25 times the covalent radii's sum, but none is counted between a compound's cations, and only one for an H on a non-metal. Bader's charges scatter by about 0.1 e between like atoms.", "kicked_mass_Da": 31.0, "depth_of_the_P_under_the_highest_atom_Å": 2.13, "bonds_to_the_rest_Å": {"P–Ga": [2.32, 2.36, 2.36, 2.37]}, "in_the_way": "Going straight, a kicked P would pass 1.75 Å from Ga 48. They're 2.32 Å apart at rest, and their covalent radii sum to 2.29. So it probably has to squeeze past, and the threshold may not be a measure of its bonds alone.", "Bader_charges_e": {"the_kicked_P": -0.85, "mean_of_the_atoms_that_hold_it": {"Ga": 0.83}}, "the_slab's_gap_on_these_k_points_eV": 1.87}, "frozen_removal_energy": {"about": "The energy to take the kicked atoms far away with every atom frozen, theirs and the slab's, as single points on the r²SCAN structure. The slab and the free atoms are each neutral, and each the lowest that a few starting spins led to. The other methods start from r²SCAN's electronic states, and only rVV10 has long-range dispersion. Nothing relaxes, so it's more than a desorption energy.", "eV": {"r²SCAN": 7.21, "r²SCAN+rVV10": 7.41, "PBEsol": 7.31, "RPBE": 6.21, "HSE06": 7.22}, "the_methods": "agree that it costs energy", "spread_eV": 1.2, "spread_%_of_r²SCAN's": 16.6, "moments_in_r²SCAN_μB": {"free P": 3, "the slab that is left": 1.0}}, "trials_in_r²SCAN": [{"kick_eV": 10.39, "outcome": "the P turned back", "after_fs": 139, "steps_calculated": 66, "highest_rise_Å": 4.41, "gained_by_changes_of_spin_state_eV": 0.04, "drift_of_the_total_energy_%_of_the_kick": 0.4}, {"kick_eV": 10.96, "outcome": "the P turned back, while still moving fast sideways", "after_fs": 229, "steps_calculated": 96, "highest_rise_Å": 4.96, "gained_by_changes_of_spin_state_eV": 0.04, "drift_of_the_total_energy_%_of_the_kick": -0.3}, {"kick_eV": 11.29, "outcome": "P leaves", "after_fs": 141, "steps_calculated": 79, "highest_rise_Å": 5.62, "kinetic_energy_along_the_normal_eV": 0.88, "binding_that_remains_eV": 0.08, "spare_eV": 0.75, "gained_by_changes_of_spin_state_eV": 0.07, "drift_of_the_total_energy_%_of_the_kick": 0.4}, {"kick_eV": 11.62, "outcome": "P leaves", "after_fs": 124, "steps_calculated": 78, "highest_rise_Å": 5.69, "kinetic_energy_along_the_normal_eV": 1.72, "binding_that_remains_eV": 0.08, "spare_eV": 1.58, "gained_by_changes_of_spin_state_eV": 0.1, "drift_of_the_total_energy_%_of_the_kick": 0.5}, {"kick_eV": 12.99, "outcome": "P leaves", "after_fs": 96, "steps_calculated": 68, "highest_rise_Å": 5.63, "kinetic_energy_along_the_normal_eV": 4.0, "binding_that_remains_eV": 0.07, "spare_eV": 3.87, "gained_by_changes_of_spin_state_eV": 0.06, "drift_of_the_total_energy_%_of_the_kick": 0.5}], "the_slowest_flight_that_left": {"about": "In r²SCAN, after the kick of 11.29 eV. The rise, the kinetic energy and the pull are along the normal, for the centre of mass of the kicked atoms with any ligands that hung on them, less any that have broken away. Their moment is that within the PAW spheres, which hold only part of it.", "columns": ["fs", "rise_Å", "kinetic_energy_eV", "the_cell's_potential_energy_eV", "pull_back_eV_per_Å", "moment_μB"], "rows": [[6.54, 0.54, 10.05, 1.23, 4.22, 0.0], [13.72, 1.07, 7.46, 3.12, 4.68, 0.0], [21.58, 1.56, 5.6, 3.55, 3.15, 0.0], [30.0, 2.03, 4.25, 4.82, 2.08, 0.26], [41.14, 2.56, 3.11, 6.51, 1.79, 0.42], [52.16, 3.02, 2.69, 7.22, 0.28, 0.3], [65.72, 3.57, 2.43, 7.2, 0.97, 0.28], [77.92, 4.01, 1.79, 7.63, 1.93, 0.32], [96.17, 4.54, 1.1, 8.46, 0.48, 0.96], [115.81, 5.03, 0.93, 8.45, 0.16, 1.11], [135.89, 5.5, 0.89, 7.91, 0.07, 1.2]], "hardest_pull_eV_per_Å": 5.14, "at_a_rise_of_Å": 0.89, "as_P_comes_clear": {"angle_from_the_normal_deg": 49, "kinetic_energy_of_its_sideways_motion_eV": 1.17, "kinetic_energy_of_the_slab_eV": 1.31, "largest_move_of_an_atom_of_the_slab_Å": 0.73}}, "least_energy_of_a_particle_that_could_give_the_kick": {"about": "By the kinematics of one elastic head-on collision, from the r²SCAN threshold. They hold only for one direct hit from behind the atom, as by an electron that has crossed a thin foil, and aren't thresholds for a plasma's ions.", "an_ion_eV": {"He": 27.4, "Ne": 11.6, "Ar": 11.3, "Kr": 14.1, "Xe": 18.0}, "an_electron_keV": 138.0}, "tests_of_the_method": {"The frozen removal energy in r²SCAN on a Γ-centred 3×3 mesh": {"eV": 7.2, "difference_eV": -0.01, "difference_%": -0.1}}, "structure": {"about": "In Å, with atoms counted from 0.", "cell": [[11.533, 0.0, 0.0], [0.0, 10.874, 0.0], [0.0, 0.0, 22.1]], "symbols": ["Ga", "Ga", "Ga", "Ga", "Ga", "Ga", "P", "P", "P", "P", "P", "P", "Ga", "Ga", "Ga", "Ga", "Ga", "Ga", "P", "P", "P", "P", "P", "P", "Ga", "Ga", "Ga", "Ga", "Ga", "Ga", "P", "P", "P", "P", "P", "P", "Ga", "Ga", "Ga", "Ga", "Ga", "Ga", "P", "P", "P", "P", "P", "P", "Ga", "Ga", "Ga", "Ga", "Ga", "Ga", "P", "P", "P", "P", "P", "P"], "positions": [[7.688, 0.375, 2.609], [7.689, 5.813, 2.609], [0.0, 0.376, 2.609], [0.0, 5.812, 2.609], [3.845, 0.375, 2.609], [3.844, 5.813, 2.609], [9.61, 1.507, 2.0], [9.611, 6.945, 2.001], [1.923, 1.507, 2.0], [1.922, 6.945, 2.001], [5.767, 1.509, 2.0], [5.767, 6.945, 2.0], [9.61, 2.694, 4.054], [9.611, 8.131, 4.055], [1.923, 2.694, 4.054], [1.922, 8.131, 4.055], [5.767, 2.695, 4.055], [5.767, 8.131, 4.055], [0.0, 4.058, 4.123], [0.0, 9.496, 4.125], [3.844, 4.06, 4.124], [3.844, 9.496, 4.125], [7.689, 4.06, 4.124], [7.689, 9.496, 4.125], [0.0, 5.431, 6.059], [0.0, -0.005, 6.06], [3.848, 5.44, 6.048], [3.848, 0.003, 6.048], [7.685, 5.44, 6.048], [7.685, 0.003, 6.048], [1.922, 6.815, 6.052], [1.922, 1.379, 6.052], [5.766, 6.823, 6.051], [5.766, 1.386, 6.051], [9.611, 6.815, 6.052], [9.61, 1.379, 6.052], [1.928, 8.133, 8.046], [1.928, 2.696, 8.046], [5.766, 8.139, 8.043], [5.767, 2.702, 8.043], [9.605, 8.133, 8.046], [9.605, 2.696, 8.046], [3.845, 9.503, 7.98], [3.845, 4.067, 7.98], [7.688, 9.503, 7.979], [7.688, 4.067, 7.98], [0.0, 9.493, 7.987], [0.0, 4.057, 7.986], [3.843, 0.378, 9.508], [3.843, 5.815, 9.508], [7.689, 0.378, 9.508], [7.689, 5.815, 9.508], [-0.001, 0.379, 9.502], [-0.001, 5.816, 9.501], [5.766, 1.511, 10.101], [5.766, 6.948, 10.102], [9.611, 1.51, 10.109], [9.611, 6.947, 10.108], [1.921, 1.51, 10.108], [1.921, 6.947, 10.108]], "held_atoms": [0, 1, 2, 3, 4, 5, 6, 7, 8, 9, 10, 11, 12, 13, 14, 15, 16, 17, 18, 19, 20, 21, 22, 23], "kicked_atoms": [42], "direction_of_the_kick": [0, 0, 1], "moves_of_over_0.2_Å_by_the_end_of_the_trial_at_11.29_eV": {"Ga 27": [-0.01, -0.11, 0.22], "Ga 36": [0.43, 0.05, 0.21], "Ga 38": [-0.44, 0.05, 0.2], "P 42": [0.05, -3.43, 5.62], "Ga 48": [0.01, 0.43, 0.59], "P 55": [-0.03, -0.04, 0.23], "P 59": [-0.02, -0.08, 0.19]}}, "run_times": ["r²SCAN relaxation in VASP (60 atoms): 876 s on 32 vCPUs (AMD EPYC).", "single point in VASP (r²SCAN), 7 runs (59 to 60 atoms): 242 to 1,260 s each on 32 vCPUs (AMD EPYC, Intel Xeon).", "single points of a free atom or molecule in VASP, in several spin states (r²SCAN) (1 atoms): 25 s on 16 vCPUs (AMD EPYC).", "a leg of a r²SCAN trajectory in VASP, 20 runs (60 atoms): 1,012 to 5,601 s each on 32 vCPUs (AMD EPYC, Intel Xeon).", "single points in VASP (r²SCAN, r²SCAN+rVV10, PBEsol, RPBE), 2 runs (59 to 60 atoms): 250 to 492 s each on 32 vCPUs (Intel Xeon).", "single points of a free atom or molecule in VASP, in several spin states (r²SCAN, r²SCAN+rVV10, PBEsol, RPBE) (1 atoms): 45 s on 16 vCPUs (AMD EPYC).", "r²SCAN single point in VASP, with Bader's charges by critic2 (60 atoms): 166 s on 32 vCPUs (AMD EPYC).", "single points in VASP (r²SCAN, HSE06), 2 runs (59 to 60 atoms): 3,211 to 5,080 s each on 32 vCPUs (AMD EPYC).", "single points of a free atom or molecule in VASP, in several spin states (r²SCAN, HSE06) (1 atoms): 38 s on 16 vCPUs (AMD EPYC)."]}